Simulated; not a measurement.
{"formula": "Sr2ZnRhO6", "space_group": "I4/m", "property": "magnetic ground state among collinear orders", "method": {"name": "r²SCAN", "program": "dft", "known_error": "On insulators without a U in our tests, it told rightly whether a magnet has a net moment or is an antiferromagnet in 124 of 135, missed measured ordered moments by 0.4 μB on average, and gave an order to 9 of 22 that really have none. Its competing phases and elements may have used any of our builds. Put on one zero, their energies agreed within 0.13 meV per atom in nine of ten, but about one magnetic run in fifty ended in another state."}, "notes": ["The moments are spins alone, and a site's is that within a sphere whose radius is about 0.4 of its atom's shortest bond. That holds only a third to three quarters of a 4d or 5d ion's spin.", "A label such as O2 counts that element's sites, in the structure's order."], "caution": "Some of these results are doubtful; see the notes after them.", "structure": {"cell": {"a": 5.522, "c": 8.014}, "sites": [["Sr", "4d", 0, 0.5, 0.25], ["Zn", "2a", 0, 0, 0], ["Rh", "2b", 0, 0, 0.5], ["O", "4e", 0, 0, 0.2591], ["O", "8h", 0.2153, 0.2998, 0]], "relaxed_in": "r²SCAN", "starting_structure": "a calculated one from the Open Quantum Materials Database"}, "values": {"magnetic_order": "antiferromagnetic", "kind_of_order_is_decided_in_this_method": true, "net_moment_μB_per_formula_unit": 0.0, "site_moments_μB": {"Rh": [1.24, -1.24], "O2": [0.19, -0.19], "O1": [0.15, -0.15]}, "list_of_orders": [{"order": "the ground state's order (spins opposed in none of the Rh–Rh pairs at 5.52 Å and all at 5.60 Å)", "energy_meV_per_magnetic_atom": -35}, {"order": "spins opposed in all of the Rh–Rh pairs at 5.52 Å and half at 5.60 Å", "energy_meV_per_magnetic_atom": -27}, {"order": "spins opposed in half of the Rh–Rh pairs at 5.52 Å and half at 5.60 Å", "energy_meV_per_magnetic_atom": -22}, {"order": "parallel spins", "energy_meV_per_magnetic_atom": 0}]}, "ground_state": {"method": "r²SCAN", "program": "dft", "energy_above_hull_meV_per_atom": 0}, "notes_on_the_results": {"notes": ["By their coarse meshes of k-points, the list's energies can be several meV off.", "The crystal's relaxation began in space group P-1 with 10 atoms in the primitive cell, and ended within 0.03 Å of the higher symmetry of space group I4/m.", "Spins are parallel out to 5.52 Å, and opposed in all of the Rh–Rh pairs at 5.59 Å and in none at 7.81 Å. The spins form alternating (001) layers, 4.0 Å apart.", "This is the lowest state found from five collinear starts. The list's distances and energies, per Rh, are from rougher runs with fewer k-points, on the structure relaxed from parallel spins. With the two compared states relaxed and with the full k-points, this state lies 36 meV per Rh below parallel spins. The list leaves out the state without moments, which lies at +493.", "Without a U, the gap in r²SCAN of a compound with moments on an open d shell can be several times too narrow.", "The ground state leaves out spin–orbit coupling, which is strong on Rh, and can change or remove the moments, and with them the order and any gap."]}}